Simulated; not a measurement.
{"formula": "VCuSn2", "space_group": "P4/nmm", "property": "plasma frequency and Fermi velocity", "method": {"name": "r²SCAN", "program": "The DFT code and BoltzTraP2 26.3.1", "known_error": "In our tests on 28 metals, its plasma frequencies missed the measured ones by 13% in the median and were mostly too high, most of all in the magnets Fe and FeSn, at 1.7 and 2.6 times the measured."}, "notes": ["BoltzTraP2 interpolated the bands from 1403 irreducible k-points. The sums over the Fermi surface are at 300 K, without spin–orbit coupling, averaged over magnetic domains. The plasma frequency is Drude's, unscreened. All electrons are taken to have one mean free path λ, which isn't calculated. Correlations that make electrons heavier are left out.", "These are the figures of the magnetic order that is given, and can change much with that order.", "The remaining notes are on the crystal's structure and ground state.", "r²SCAN puts grey tin, the reference for Sn, about 0.1 eV per atom too far below white tin, the metal (against the real difference in Mehl et al., arXiv:2010.07168). So a metal's formation energy can be about 0.1 eV too high for each Sn atom, as our fit to measured intermetallics also finds, with a wide scatter. That changes its energy above the hull only where elemental Sn is a competing phase.", "r²SCAN can give a metal moments that are too large, or that the real one lacks, and can choose the wrong order."], "caution": "The crystal's structure or ground state is in some doubt; see the notes after the results.", "values": {"plasma_frequency_eV": 2.86, "rms_fermi_velocity_1e5_m_per_s": 3.49, "resistivity_times_mean_free_path_1e-16_ohm_m2": 22.7, "lowest_plasma_frequency_eV": 1.9, "highest_plasma_frequency_eV": 3.23, "resistivity_times_mean_free_path_along_best_axis_1e-16_ohm_m2": 18.0, "resistivity_times_mean_free_path_along_worst_axis_1e-16_ohm_m2": 47.6}, "structure": {"origin_choice": 2, "cell": {"a": 4.121, "c": 8.777}, "sites": [["V", "2c", 0.25, 0.25, 0.2533], ["Cu", "2a", 0.75, 0.25, 0], ["Sn", "2b", 0.75, 0.25, 0.5], ["Sn", "2c", 0.25, 0.25, 0.8174]], "relaxed_in": "r²SCAN", "starting_structure": "a guess, made by putting other elements into a structure that a learned potential had relaxed, and scaling its cell"}, "ground_state": {"method": "r²SCAN", "program": "dft", "energy_above_hull_meV_per_atom": 178, "magnetic_order": "antiferromagnetic"}, "notes_on_the_results": {"notes": ["The plasma frequency is 3.23 eV in the ab plane and 1.90 along c, with a root mean square of 2.86. On their own k-mesh, these sums have 0.48 states per eV and atom at the Fermi level.", "The resistivity times λ is 18.0 × 10⁻¹⁶ Ω m² in the ab plane and 47.6 along c, with a harmonic mean of 22.7.", "The remaining notes are on the crystal's structure and ground state.", "In its magnetic order, a distortion strains the crystal by up to 2.2% and shifts atoms by up to 0.09 Å, which is averaged out in the structure that is given."]}, "run_times": {"this_property": ["r²SCAN single point with band energies, 10 runs (16 atoms, 288 k-points, spin-polarised): from 42 s (bands at 80 k-points) to 91 s (bands at 467 k-points) on 16 vCPUs (AMD EPYC), summing to 11 min.", "BoltzTraP2, band interpolation and Boltzmann transport, 4 runs (16 atoms, 18 bands): from 5 s (80 irreducible k-points) to 13 s (1,403 irreducible k-points) on 4 vCPUs (AMD EPYC), summing to 28 s.", "Together these used 3.0 vCPU-hours."]}}